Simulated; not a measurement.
{"formula": "Ge2SeS", "space_group": "R3m", "property": "Seebeck coefficient against doping and temperature", "of": {"carriers": "electrons"}, "method": {"name": "Boltzmann equation at a constant relaxation time, on r²SCAN's bands with spin–orbit coupling and without rVV10", "program": "The DFT code and BoltzTraP2 26.3.1", "known_error": "In our tests on 18 doped crystals with gaps under 1 eV in r²SCAN, it missed 76 measured coefficients by 24 μV/K in the median, and nine in ten by under 100. Our checks add no k-points between the lines that a note describes, so a value can occasionally be off by several times what they show, above all where many bands cross near an edge, as in a supercell."}, "notes": ["Each mass is that of one parabolic band with as many electrons and the same conductivity or Seebeck coefficient. Those are of the electrons alone, and count the undoped crystal's own among them.", "The values without an axis are for grains of all orientations side by side.", "While one sign of carrier conducts, the coefficient depends on how the relaxation time changes with energy, and not on its length. The second set of values has scattering in proportion to the density of states, which in doped crystals missed measurements by more, nearly always falling short, and sometimes had the wrong sign.", "The highest power factor is sought among the dopings of 10¹⁷ to 10²¹ per cm³ that give the coefficient the carriers' own sign, and leave the Fermi level within 0.5 eV of the gap.", "Doping only moves the Fermi level in the static crystal's bands, which is crude at 10²¹ per cm³. Phonon drag and polarons are left out, and whether the crystal can be so doped or so heated isn't calculated."], "caution": "Some of these results are doubtful; see the notes after them.", "structure": {"cell": {"a": 3.591, "c": 26.787}, "sites": [["Ge", "3a", 0, 0, 0], ["Ge", "3a", 0, 0, 0.164], ["Se", "3a", 0, 0, 0.5513], ["S", "3a", 0, 0, 0.3819]], "relaxed_in": "r²SCAN+rVV10", "starting_structure": "a calculated one from the Alexandria database"}, "values": {"net_doping_per_cm3": [1e+18, 1e+19, 1e+20, 1e+21], "seebeck_coefficient_microvolt_per_K": {"300 K": [-513, -319, -146, -37], "600 K": [-199, -386, -225, -75], "900 K": [-90, -197, -266, -109]}, "seebeck_coefficient_with_scattering_by_density_of_states_microvolt_per_K": {"300 K": [-437, -246, -95, -23], "600 K": [null, -300, -171, -41], "900 K": [78, -23, -200, -61]}, "seebeck_coefficient_by_axis_microvolt_per_K": {"a": {"300 K": [-514, -319, -146, -37], "600 K": [-376, -403, -225, -76], "900 K": [-247, -310, -272, -112]}, "c": {"300 K": [-513, -319, -146, -36], "600 K": [39, -346, -224, -71], "900 K": [93, -24, -250, -101]}}, "conductivity_over_relaxation_time_1e18_per_ohm_m_s": {"300 K": [0.079, 0.79, 7.6, 61], "600 K": [0.26, 0.76, 7.0, 59], "900 K": [1.4, 1.6, 6.7, 57]}, "conductivity_over_relaxation_time_by_axis_1e18_per_ohm_m_s": {"a": {"300 K": [0.085, 0.85, 8.1, 65], "600 K": [0.22, 0.81, 7.5, 64], "900 K": [1.2, 1.5, 7.2, 62]}, "c": {"300 K": [0.067, 0.67, 6.4, 51], "600 K": [0.33, 0.67, 5.9, 49], "900 K": [2.0, 1.9, 5.7, 46]}}, "undoped_seebeck_coefficient_microvolt_per_K": {"300 K": null, "600 K": -92, "900 K": -76}, "undoped_seebeck_coefficient_with_scattering_by_density_of_states_microvolt_per_K": {"300 K": null, "600 K": 92, "900 K": 89}, "undoped_seebeck_coefficient_by_axis_microvolt_per_K": {"a": {"300 K": -528, "600 K": -313, "900 K": -237}, "c": {"300 K": null, "600 K": 145, "900 K": 104}}, "undoped_conductivity_over_relaxation_time_1e18_per_ohm_m_s": {"300 K": 0.0024, "600 K": 0.24, "900 K": 1.4}, "undoped_conductivity_over_relaxation_time_by_axis_1e18_per_ohm_m_s": {"a": {"300 K": 0.0018, "600 K": 0.19, "900 K": 1.1}, "c": {"300 K": null, "600 K": 0.35, "900 K": 2.0}}, "undoped_carriers_of_each_sign_per_cm3": {"300 K": 1.7e+16, "600 K": 1.9e+18, "900 K": 1.2e+19}, "fermi_level_above_the_conduction_band_bottom_eV": {"300 K": [-0.08, -0.02, 0.06, 0.27], "600 K": [-0.18, -0.11, 0.02, 0.26], "900 K": [-0.21, -0.18, -0.03, 0.24]}, "conductivity_mass_in_electron_masses": {"300 K": [0.36, 0.36, 0.37, 0.46], "600 K": [0.39, 0.39, 0.4, 0.48], "900 K": [0.42, 0.43, 0.43, 0.5]}, "seebeck_mass_in_electron_masses": {"300 K": [1.2, 1.2, 1.3, 1.2], "600 K": [1.3, 1.3, 1.3, 1.3], "900 K": [1.3, 1.3, 1.3, 1.3]}, "highest_power_factor_over_relaxation_time_1e10_W_per_m_K2_s": {"300 K": 16, "600 K": 42, "900 K": 71}, "doping_at_that_power_factor_per_cm3": {"300 K": 1e+20, "600 K": 3e+20, "900 K": 6e+20}, "seebeck_coefficient_at_that_power_factor_microvolt_per_K": {"300 K": -127, "600 K": -146, "900 K": -144}, "gap_of_these_bands_eV": 0.38}, "ground_state": {"method": "r²SCAN+rVV10", "program": "dft", "energy_above_hull_meV_per_atom": 96, "magnetic_order": "none"}, "notes_on_the_results": {"notes": ["The undoped crystal's own electrons and holes change the coefficient by 10 μV/K or more up to 10¹⁹ per cm³ at 600 K and up to 10¹⁹ at 900 K, and the second set's often at heavier doping and lower temperature too. Those values hang on the gap, and on giving electrons and holes the same relaxation time. r²SCAN usually makes a gap too narrow. HSE06 gives these bands a gap of 0.64 eV.", "The bands have a gap of 0.38 eV, against a gap of 0.42 eV without spin–orbit coupling.", "Within 0.3 eV of their bottom, the conduction bands have minima at a point near k = (0.4, 0, 0.83) (6 valleys, in one spin–orbit branch) and at a point near k = (0.4, 0, 0.8) (6 valleys, in one spin–orbit branch, 0.03 eV higher). Here k is in the reciprocal axes of the conventional cell. Valleys with a barrier of under 15 meV between them count as one. Where the coupling parts the spins, a valley that is named for a point may lie beside it. Where two bands cross, the interpolation can make the crossing look like a valley.", "The sums count the calculated bands' states within 1.2 eV of the band edges, with BoltzTraP2's limit on the Fermi function's argument (fd._FD_XMAX) set to 60. For the second set, our script finds the mean squared velocity at each energy in bins of 0.005 meV, on up to eight randomly shifted k-meshes.", "BoltzTraP2 interpolated the bands from 854 k-points that symmetry leaves distinct, and misses further points near the edges by about 1 meV. The crystal's lattice planes lie up to 8.9 Å apart, so each k-point near a band edge was put on a line of 12 across the zone, at right angles to those planes. As a check, the sums were repeated with lines of half as many, and with a Fourier series that is smoother from one line to the next, each time with other random shifts. That changes the given tables of Seebeck coefficients and conductivities by 3% or less, with a coefficient's size taken as at least 86 μV/K and at most 500. Any that it changes by over 5%, or doesn't give, is null, as is an axis's coefficient wherever its conductivity is. So is any mass or power factor that rests on one, or itself changes by over 10%, or whose best doping isn't settled.", "The undoped values hang on the gap, and the coefficient above all on the assumption that electrons and holes have the same relaxation time. At 600 and 900 K the two sets disagree even in its sign, so the bands alone don't settle it. At 300 K they hold only for a perfect crystal, since a real one's defects can outnumber so few carriers.", "The remaining notes are on the crystal's structure and ground state.", "Another structure of this formula, one from the Materials Project in space group Pmc2_1, lies 65 meV per atom below the crystal.", "In r²SCAN+rVV10, a gap as narrow as this crystal's is often half the real one, or less."]}, "run_times": {"this_property": ["r²SCAN single point, 2 runs (4 atoms): 6 s (100 k-points) and 9 s (432 k-points) on 4 vCPUs (AMD EPYC).", "r²SCAN single point with band energies, 2 runs (4 atoms, 338 k-points): 9 s (bands at 26 k-points) and 13 s (bands at 145 k-points) on 4 vCPUs (AMD EPYC).", "r²SCAN+SOC single point with band energies (4 atoms, 256 k-points, bands at 49 k-points): 20 s on 4 vCPUs (AMD EPYC).", "r²SCAN+SOC single point with band energies, 2 runs (4 atoms, 256 k-points): 11 s (bands at 130 k-points) and 13 s (bands at 177 k-points) on 16 vCPUs (AMD EPYC).", "r²SCAN+SOC single point with band energies, 3 runs (4 atoms, 256 k-points): from 99 s (bands at 182 k-points) to 1.8 min (bands at 181 k-points) on 4 vCPUs (Intel Xeon), summing to 5.1 min.", "BoltzTraP2, band interpolation and Boltzmann transport, 3 runs (4 atoms, 6 bands): from 12 s (854 irreducible k-points) to 20 s (733 irreducible k-points) on 4 vCPUs (AMD EPYC), summing to 47 s.", "BoltzTraP2, band interpolation and search for valleys (4 atoms, 6 bands, 316 irreducible k-points): 6 s on 4 vCPUs (AMD EPYC).", "Together these used 34 vCPU-minutes."]}}